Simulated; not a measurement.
{"formula": "LaCuZn", "space_group": "Pmma", "property": "orbital make-up of the electronic states", "method": {"name": "r²SCAN, with Löwdin's projections of the states", "program": "our DFT code", "known_error": "In our tests on 61 crystals, our DFT code and VASP agreed within 0.05 eV on a centre and 1 point on a share nine times in ten, but another choice of orbitals often changes a share by 10 to 60% of itself, and typically moves a centre by 0.1 eV, or by 0.3 for an early metal's d and 0.7 for a metal's p."}, "notes": ["Our DFT code projects the states on free atoms' orbitals, made orthogonal by Löwdin's method, and our own script averages over energy, so counts and shares are approximate.", "A shell's centre is the mean energy of the middle 80% of its filled states, over all its element's atoms, and its marks are the means around their 10% and 90% points. Its count includes its share of the bonds, so a formally empty shell has one too.", "In our tests against measurement (in arXiv:1505.05245 and arXiv:2007.11150), r²SCAN put the d states of Zn and Cd 1.6 to 3.2 eV too high.", "Energies are from the Fermi level, and states are counted down to −12 eV, or −17 for La 5d and Zn 3d. A shell may have gaps between its marks, so its centre is a mean and needn't be a level. Weight in a distant band can pull a mark far out, and the centre too.", "Densities of states are of both spins, and are converged to about 5%, except beside narrow peaks and in dips. Those at the Fermi level are averaged over about 0.1 eV, so beside a steep edge they take in its tail.", "The rest of the states lies in shells that aren't named, such as most elements' outer s, or in no orbital, as between the atoms. Most metals' empty p shells aren't projected on, so their neighbours' counts and shares take in part of that weight.", "The d shell of La is wide enough to take in part of the neighbours' states, so its weight in the filled states and at the Fermi level can be too high.", "The f shell of La is empty in the free atom, so its count is mixed in from other states, and its weight in the filled states and at the Fermi level depends much on the projection."], "structure": {"cell": {"a": 4.469, "b": 3.75, "c": 7.735}, "sites": [["La", "2e", 0.25, 0, 0.2336], ["Cu", "2f", 0.25, 0.5, 0.914], ["Zn", "2f", 0.25, 0.5, 0.5825]], "relaxed_in": "r²SCAN", "starting_structure": "a calculated one from the Alexandria database"}, "values": {"filled_shells": {"La 5d": {"electrons_per_atom": 2.6, "centre_eV": -2.06, "lower_mark_eV": -4.9, "upper_mark_eV": -0.2}, "La 4f": {"electrons_per_atom": 0.2, "centre_eV": -1.47, "lower_mark_eV": -4.0, "upper_mark_eV": -0.1}, "Cu 3d": {"electrons_per_atom": 9.7, "centre_eV": -3.21, "lower_mark_eV": -3.8, "upper_mark_eV": -2.6}, "Zn 3d": {"electrons_per_atom": 9.9, "centre_eV": -7.35, "lower_mark_eV": -7.7, "upper_mark_eV": -7.0}}, "states_at_the_fermi_level_per_eV_per_atom": 0.74, "mean_states_per_eV_per_atom_in_ranges_from_the_fermi_level": {"−1.5 to 0 eV": 0.51, "−0.3 to 0 eV": 0.64, "0 to 0.3 eV": 0.82, "0 to 1.5 eV": 0.77}, "shares_at_the_fermi_level_percent": {"La 5d": 57, "La 4f": 6, "Cu 3d": 3, "the rest": 32}, "states_at_the_fermi_level_per_eV_per_atom_of_its_element": {"La 5d": 1.28, "La 4f": 0.14, "Cu 3d": 0.073, "Zn 3d": 0.009}}, "ground_state": {"method": "r²SCAN", "program": "our DFT code", "energy_above_hull_meV_per_atom": 15, "magnetic_order": "none"}, "notes_on_the_results": {"notes": ["Within 1.5 eV of the Fermi level the density of states, per eV and atom and averaged over about 0.1 eV, is highest (1.10) at +0.50 eV. It stays above half of that from −0.93 to +1.08 eV. Within 1.5 eV of the Fermi level it is lowest (0.24) at −1.35 eV.", "The remaining notes are on the crystal's structure and ground state.", "Another structure of this formula, one from Alexandria in space group Pnma, lies 8 meV per atom below the crystal."]}, "run_times": {"this_property": ["Our DFT code, r²SCAN single point with density of states (6 atoms, 400 k-points, 2,430-point k-mesh for the density of states): 20 s on 16 vCPUs (AMD EPYC)."]}}